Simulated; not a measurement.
{"formula": "C34H32CoN6O6", "space_group": "P-1", "property": "effective masses", "method": {"name": "r²SCAN+rVV10 without spin–orbit coupling or phonons, as the bare bands' conductivity masses, averaged over each edge's carriers at 300 K", "program": "The DFT code and BoltzTraP2 26.3.1"}, "notes": ["A carrier's mass is the harmonic mean over directions.", "The distance to the next band is the least at one k-point, among the states within 0.1 eV of the edge.", "A density-of-states mass is that of one band with both spins which would hold as many carriers.", "The moments are held in their order, which a real crystal may have lost at 300 K. Another order, even of nearly the same energy, can halve or double a heavy mass.", "Values are capped at 50 mₑ. A heavier mass is only rough, and the interpolation's noise can make it far too light.", "Coordinates of k are in the reciprocal axes of the conventional cell.", "The remaining notes are on the crystal's structure and ground state.", "Without a U, the gap in r²SCAN+rVV10 of a compound with moments on an open d shell can be several times too narrow.", "r²SCAN+rVV10 can choose the wrong magnetic order, or give one to a crystal that really has none."], "caution": "Some of these results are doubtful; see the notes after them.", "structure": {"cell": {"a": 5.93, "b": 9.436, "c": 13.469, "alpha": 91.15, "beta": 92.69, "gamma": 103.67}, "sites": [["N", "2i", 0.0199, 0.2158, 0.9553], ["N", "2i", 0.0934, 0.5236, 0.4788], ["N", "2i", 0.3294, 0.1371, 0.7475], ["H", "2i", 0.0528, 0.5921, 0.8403], ["H", "2i", 0.0256, 0.2065, 0.7462], ["H", "2i", 0.004, 0.2364, 0.5628], ["H", "2i", 0.0818, 0.87, 0.7456], ["H", "2i", 0.1963, 0.7215, 0.61], ["H", "2i", 0.3285, 0.5955, 0.1573], ["H", "2i", 0.3324, 0.8331, 0.0793], ["H", "2i", 0.3032, 0.0608, 0.8648], ["H", "2i", 0.373, 0.2826, 0.985], ["H", "2i", 0.3595, 0.9053, 0.4481], ["H", "2i", 0.3684, 0.9261, 0.9157], ["H", "2i", 0.3147, 0.1751, 0.4622], ["H", "2i", 0.3665, 0.9299, 0.2642], ["H", "2i", 0.4059, 0.53, 0.913], ["H", "2i", 0.484, 0.5636, 0.4008], ["H", "2i", 0.4004, 0.589, 0.7328], ["Co", "1a", 0, 0, 0], ["C", "2i", 0.022, 0.6943, 0.6364], ["C", "2i", 0.0421, 0.223, 0.2889], ["C", "2i", 0.0416, 0.486, 0.8718], ["C", "2i", 0.1392, 0.4295, 0.404], ["C", "2i", 0.1685, 0.6169, 0.1261], ["C", "2i", 0.1723, 0.7497, 0.0831], ["C", "2i", 0.1578, 0.1824, 0.7], ["C", "2i", 0.1451, 0.1973, 0.5977], ["C", "2i", 0.2225, 0.3155, 0.9532], ["C", "2i", 0.2402, 0.4513, 0.9127], ["C", "2i", 0.2666, 0.2603, 0.2536], ["C", "2i", 0.3326, 0.1719, 0.1699], ["C", "2i", 0.3629, 0.4676, 0.3686], ["C", "2i", 0.3191, 0.1644, 0.5423], ["C", "2i", 0.4265, 0.3828, 0.2947], ["C", "2i", 0.5, 0.8802, 0.4082], ["C", "2i", 0.5025, 0.8932, 0.3058], ["O", "2i", 0.1765, 0.063, 0.1365], ["O", "2i", 0.3055, 0.0126, 0.9295], ["O", "2i", 0.4652, 0.789, 0.8595]], "relaxed_in": "r²SCAN+rVV10", "starting_structure": "a measured one from the Crystallography Open Database"}, "values": {"electron_mass_mₑ": 5.4, "electron_masses_by_direction_mₑ": {"along a": 2.0, "at 10° from [111]": 18, "at 21° from [01−1]": "over 50"}, "electron_density_of_states_mass_mₑ": 5.3, "effective_density_of_conduction_states_at_300_K_per_cm3": 3e+20, "conduction_bottom_at": "zone-boundary point k = (0.5, 0, −0.5)", "distance_to_the_next_conduction_band_of_its_spin_eV": 1.13, "distance_to_the_conduction_bottom_of_the_other_spin_eV": 0.0, "hole_mass_mₑ": "over 50", "hole_masses_by_direction_mₑ": {"at 6° from [011]": 22, "at 16° from a": "over 50", "at 19° from [11−1]": "over 50"}, "hole_density_of_states_mass_mₑ": 10, "effective_density_of_valence_states_at_300_K_per_cm3": 7.9e+20, "valence_top_at": "zone-boundary point k = (0, 0, 0.5)", "distance_to_the_next_valence_band_of_its_spin_eV": 0.03, "distance_to_the_valence_top_of_the_other_spin_eV": 0.26}, "ground_state": {"method": "r²SCAN+rVV10", "program": "dft", "energy_above_hull_meV_per_atom": 203, "magnetic_order": "ferromagnetic", "kind_of_order_is_decided_in_this_method": false}, "notes_on_the_results": {"notes": ["Electrons, whose edge lies at the zone-boundary point k = (0.5, 0, −0.5): 1.99 mₑ along a, 18.4 at 10° from [111] and 440 at 21° from [01−1], with a harmonic mean of 5.37. Their density-of-states mass, that of one band with both spins which would hold as many carriers as all their valleys do, is 5.26 mₑ. At the edge's own wavevector, the next band of its spin lies 1.25 eV higher. Among the states within 0.1 eV of the edge, that vertical distance falls to about 1.13 eV. The other spin's edge lies at about the same level.", "Holes, whose edge lies at the zone-boundary point k = (0, 0, 0.5): 22.1 mₑ at 6° from [011], 120 at 16° from a and 190 at 19° from [11−1], with a harmonic mean of 51. Their density-of-states mass, that of one band with both spins which would hold as many carriers as all their valleys do, is 9.98 mₑ. At the edge's own wavevector, the next band of its spin lies 0.05 eV lower. Among the states within 0.1 eV of the edge, that vertical distance falls to about 0.03 eV. The other spin's edge lies about 0.26 eV lower.", "The gap of these bands, 0.55 eV, is well under HSE06's, 2.24, but HSE06 can overstate the gaps of such compounds, so either may be the nearer.", "The real crystal may be a metal, without these band edges.", "The remaining notes are on the crystal's structure and ground state.", "Its volume ends 8% smaller than in the measured structure from which it began. The calculation leaves out thermal and zero-point expansion.", "The magnetic order is undecided, since the lowest states are too close to rank with confidence."], "on_the_method": {"known_error": "We have no test on magnets or on bands as narrow as its electrons' and holes', whose masses depend strongly on the functional, and whose real carriers often hop as small polarons."}}, "run_times": {"this_property": ["r²SCAN+rVV10 single point with band energies, 4 runs (79 atoms, 64 k-points, spin-polarised): from 86 s (bands at 50 k-points) to 3.3 min (bands at 320 k-points) on 16 vCPUs (AMD EPYC), summing to 9.9 min.", "BoltzTraP2, band interpolation and Boltzmann transport (79 atoms, 5 bands, 201 irreducible k-points): 3 s on 4 vCPUs (AMD EPYC).", "Together these used 2.6 vCPU-hours."]}}